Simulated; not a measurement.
{"formula": "Y2AgSi3", "space_group": "Fmmm", "property": "orbital make-up of the electronic states", "method": {"name": "r²SCAN, with Löwdin's projections of the states", "program": "our DFT code", "known_error": "In our tests on 61 crystals, our DFT code and VASP agreed within 0.05 eV on a centre and 1 point on a share nine times in ten, but another choice of orbitals often changes a share by 10 to 60% of itself, and typically moves a centre by 0.1 eV, or by 0.3 for an early metal's d and 0.7 for a metal's p."}, "notes": ["Our DFT code projects the states on free atoms' orbitals, made orthogonal by Löwdin's method, and our own script averages over energy, so counts and shares are approximate.", "A shell's centre is the mean energy of the middle 80% of its filled states, over all its element's atoms, and its marks are the means around their 10% and 90% points. Its count includes its share of the bonds, so a formally empty shell has one too.", "Energies are from the Fermi level, and states are counted down to −12 eV, or −17 for Y 4d and Si 3p. A shell may have gaps between its marks, so its centre is a mean and needn't be a level. Weight in a distant band can pull a mark far out, and the centre too.", "Densities of states are of both spins, and are converged to about 5%, except beside narrow peaks and in dips. Those at the Fermi level are averaged over about 0.1 eV, so beside a steep edge they take in its tail.", "The rest of the states lies in shells that aren't named, such as most elements' outer s, or in no orbital, as between the atoms. Most metals' empty p shells aren't projected on, so their neighbours' counts and shares take in part of that weight.", "The d shell of Y is wide enough to take in part of the neighbours' states, so its weight in the filled states and at the Fermi level can be too high."], "values": {"filled_shells": {"Y 4d": {"electrons_per_atom": 2.2, "centre_eV": -2.59, "lower_mark_eV": -7.9, "upper_mark_eV": -0.4}, "Ag 4d": {"electrons_per_atom": 9.7, "centre_eV": -6.38, "lower_mark_eV": -7.4, "upper_mark_eV": -5.0}, "Si 3p": {"electrons_per_atom": 3.1, "centre_eV": -3.86, "lower_mark_eV": -7.9, "upper_mark_eV": -1.5}}, "states_at_the_fermi_level_per_eV_per_atom": 0.25, "mean_states_per_eV_per_atom_in_ranges_from_the_fermi_level": {"−1.5 to 0 eV": 0.31, "−0.3 to 0 eV": 0.27, "0 to 0.3 eV": 0.28, "0 to 1.5 eV": 0.39}, "shares_at_the_fermi_level_percent": {"Y 4d": 68, "Si 3p": 18, "Ag 4d": 3, "the rest": 12}, "states_at_the_fermi_level_per_eV_per_atom_of_its_element": {"Y 4d": 0.5, "Ag 4d": 0.045, "Si 3p": 0.088}}, "structure": {"cell": {"a": 8.174, "b": 8.214, "c": 14.197}, "sites": [["Y", "8f", 0.25, 0.25, 0.25], ["Y", "8g", 0.2423, 0, 0], ["Ag", "8i", 0, 0, 0.3341], ["Si", "8i", 0, 0, 0.1639], ["Si", "16m", 0, 0.2466, 0.0819]], "relaxed_in": "r²SCAN", "starting_structure": "a calculated one from the Open Quantum Materials Database"}, "ground_state": {"method": "r²SCAN", "program": "our DFT code", "energy_above_hull_meV_per_atom": 0, "magnetic_order": "none"}, "notes_on_the_results": {"notes": ["Within 1.5 eV of the Fermi level the density of states, per eV and atom and averaged over about 0.1 eV, is highest (0.64) at +1.30 eV. Within 1.5 eV of the Fermi level it is lowest (0.15) at +0.65 eV."]}, "run_times": {"this_property": ["Our DFT code, r²SCAN single point with density of states (12 atoms, 7×7×7 k-mesh, 12×12×12 k-mesh for the density of states): 24 s on 16 vCPUs (AMD EPYC)."]}}